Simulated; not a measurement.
{"formula": "Ti3WGa2", "space_group": "P4/mmm", "property": "magnetic ground state among collinear orders", "method": {"name": "r²SCAN", "program": "dft", "known_error": "On metals with no moment on V to Ni or in an f shell in our tests, it told rightly whether a magnet has a net moment or is an antiferromagnet in 4 of 7, gave moments to 7 of 18 that have no magnetic order, and made weak magnets' moments several times too large. Its competing phases and elements may have used any of our builds. Put on one zero, their energies agreed within 0.13 meV per atom in nine of ten, but about one magnetic run in fifty ended in another state."}, "notes": ["The moments are spins alone, and a site's is that within a sphere whose radius is about 0.4 of its atom's shortest bond.", "A label such as Ti1 counts that element's sites, in the structure's order.", "The values with spin–orbit coupling rest on a further run, with no atom moved and the spins started along c. All the others leave it out.", "r²SCAN can give a metal moments that are too large, or that the real one lacks, and can choose the wrong order."], "caution": "Some of these results are doubtful; see the notes after them.", "structure": {"cell": {"a": 3.242, "c": 9.009}, "sites": [["Ti", "1a", 0, 0, 0], ["Ti", "2g", 0, 0, 0.3365], ["W", "1d", 0.5, 0.5, 0.5], ["Ga", "2h", 0.5, 0.5, 0.1746]], "relaxed_in": "r²SCAN", "starting_structure": "a calculated one from the Alexandria database"}, "values": {"magnetic_order": "ferromagnetic", "kind_of_order_is_decided_in_this_method": false, "net_moment_μB_per_formula_unit": 0.56, "magnetisation_T": 0.069, "site_moments_μB": {"Ti1": 0.52, "Ti2": -0.03}, "spin_polarisation_at_fermi_level_percent": -7, "with_spin_orbit": {"sizes_of_spin_moments_μB": {"Ti": {"from": 0.02, "to": 0.55}}, "net_spin_moment_μB_per_formula_unit": 0.63}, "without_it_on_the_same_k_points": {"sizes_of_spin_moments_μB": {"Ti": {"from": 0.02, "to": 0.55}}, "net_spin_moment_μB_per_formula_unit": 0.62}, "list_of_orders": [{"order": "parallel spins", "energy_meV_per_magnetic_atom": 0}, {"order": "spins opposed in none of the Ti1–Ti1 pairs at 3.24 Å, none at 4.58 Å and all at 9.01 Å", "energy_meV_per_magnetic_atom": 4.9}, {"order": "spins opposed in half of the Ti1–Ti1 pairs at 3.24 Å, half at 4.58 Å and none at 9.01 Å (0.4 μB on Ti)", "energy_meV_per_magnetic_atom": 9.8}, {"order": "spins opposed in half of the Ti1–Ti1 pairs at 3.24 Å, all at 4.58 Å and all at 9.01 Å (0.3 μB on Ti)", "energy_meV_per_magnetic_atom": 10.6}]}, "ground_state": {"method": "r²SCAN", "program": "dft", "energy_above_hull_meV_per_atom": 42}, "notes_on_the_results": {"notes": ["By their coarse meshes of k-points, the list's energies can be several meV off.", "The polarisation is averaged over about 0.1 eV, and is negative since it favours the minority spin.", "The magnetic order is undecided, since the lowest states are too close to rank with confidence. One of them has opposed spins and no net moment, and the values are for another.", "This is the lowest state found from eight collinear starts. The list's distances and energies, per magnetic atom, are from rougher runs with fewer k-points, on the structure relaxed from parallel spins. With the two compared states relaxed and with the full k-points, the best other state lies 2.3 meV per magnetic atom higher. The list leaves out further states, from +14.3 up. The atoms that count as magnetic here are 1/3 of the Ti."]}}